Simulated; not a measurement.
{"formula": "RbYZnSe3", "space_group": "Cmcm", "property": "refractive index and optical absorption", "method": {"name": "r²SCAN+rVV10 by independent particles, moved to HSE06's gap, without excitons, local fields, phonons or spin–orbit coupling", "program": "dft", "known_error": "In our tests on 54 crystals with direct gaps over 1.2 eV, it missed the refractive index measured below the gap by 3% on average, while Abbe numbers were about a quarter too high, and absorption near the edge was often only half the measured."}, "notes": ["The onsets share the error of HSE06's gap. In our tests on 150 semiconductors to which it gave 1 to 4 eV, HSE06 missed the measured gap by 0.3 eV on average, and was up to about 1 eV too narrow in ionic ones.", "The remaining notes are on the crystal's structure and ground state.", "The gap in r²SCAN+rVV10 is typically 20 to 30% too narrow, by our tests."], "caution": "Some of these results are doubtful; see the notes after them.", "values": {"refractive_index_at_long_wavelengths": 2.29, "electronic_permittivity": 5.26, "refractive_index_at_589_nm": 2.42, "refractive_index_at_589_nm_by_polarisation": {"along a": 2.47, "along b": 2.32, "along c": 2.48}, "birefringence_at_long_wavelengths": 0.119, "birefringence_at_589_nm": 0.151, "abbe_number": 13, "onset_of_direct_absorption_at_1_per_μm_eV": 3.22, "onset_above_band_gap_eV": 0.17, "onset_of_direct_absorption_at_10_per_μm_eV": 3.71, "direct_absorption_at_589_nm_per_μm": 0, "efficiency_of_an_ideal_solar_cell_0.5_μm_thick_by_direct_absorption_percent": 2.6}, "structure": {"cell": {"a": 4.117, "b": 15.002, "c": 10.884}, "sites": [["Rb", "4c", 0, 0.2565, 0.25], ["Y", "4a", 0, 0, 0], ["Zn", "4c", 0, 0.5398, 0.25], ["Se", "4c", 0, 0.9399, 0.25], ["Se", "8f", 0, 0.3749, 0.5609]], "relaxed_in": "r²SCAN+rVV10", "starting_structure": "a calculated one from the Alexandria database"}, "ground_state": {"method": "r²SCAN+rVV10", "program": "dft", "energy_above_hull_meV_per_atom": 0, "magnetic_order": "none"}, "notes_on_the_results": {"notes": ["Every transition is moved up by 0.52 eV, which makes the least direct gap 3.08 eV, as in HSE06. The band gap in HSE06 is 3.05 eV, and without phonons nothing is absorbed between the two.", "The transition across r²SCAN+rVV10's least direct gap, at Γ, is weak: its Kane energy 2|p|²/m is 0.17 eV, as a mean over polarisations (0.52 along a, 0.00 along b and 0.00 along c). The first transition at that point whose mean Kane energy is 1 eV or more lies 0.17 eV higher.", "Some polarisation reaches 1 per μm at 3.19 eV, and at 3.32 eV all of them do, a spread of 0.14 eV. By axis, it is first reached at 3.19 eV along a, 3.32 eV along b and 3.27 eV along c.", "Up to 10 eV, the mean ε₂, smoothed by 0.1 eV, has peaks of 8.8 at 4.7 eV and 7.7 at 7.4 eV.", "Sunlight (AM1.5G) offers 1.6 mA/cm² above the band gap of 3.05 eV, of which a film 500 nm thick on a mirror, with no reflection at its front, absorbs 1.0. With only the radiative loss of a perfect absorber with that gap, a film's efficiency would be 2.6%.", "Spin–orbit coupling, which is left out, narrows the band gap by 0.09 eV, and may move the onsets by as much."]}, "run_times": {"this_property": ["HSE06 single point with band energies (12 atoms, 48 k-points, bands at 1 k-point): 29 s on 16 vCPUs (AMD EPYC).", "r²SCAN+rVV10 single point with independent-particle optics (12 atoms, 81 k-points, 150 bands, k·p interpolation between the k-points): 72 s on 4 vCPUs (AMD EPYC).", "r²SCAN+rVV10 single point with independent-particle optics (12 atoms, 81 k-points, 1 k-point for the optics, 36 empty bands): 28 s on 4 vCPUs (AMD EPYC).", "Together these used 14 vCPU-minutes."]}}